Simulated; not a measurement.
{"formula": "NbFeNiRu", "space_group": "Pmmm", "property": "orbital make-up of the electronic states", "method": {"name": "r²SCAN, with Löwdin's projections of the states", "program": "our DFT code", "known_error": "In our tests on 61 crystals, our DFT code and VASP agreed within 0.05 eV on a centre and 1 point on a share nine times in ten, but another choice of orbitals often changes a share by 10 to 60% of itself, and typically moves a centre by 0.1 eV, or by 0.3 for an early metal's d and 0.7 for a metal's p."}, "notes": ["Our DFT code projects the states on free atoms' orbitals, made orthogonal by Löwdin's method, and our own script averages over energy, so counts and shares are approximate.", "A shell's centre is the mean energy of the middle 80% of its filled states, over all its element's atoms, and its marks are the means around their 10% and 90% points. Its count includes its share of the bonds, so a formally empty shell has one too.", "Energies are from the Fermi level, and states are counted down to −12 eV, or −17 for Nb 4d. A shell may have gaps between its marks, so its centre is a mean and needn't be a level. Weight in a distant band can pull a mark far out, and the centre too.", "Densities of states are of both spins, and are converged to about 5%, except beside narrow peaks and in dips. Those at the Fermi level are averaged over about 0.1 eV, so beside a steep edge they take in its tail.", "The rest of the states lies in shells that aren't named, such as most elements' outer s, or in no orbital, as between the atoms. Most metals' empty p shells aren't projected on, so their neighbours' counts and shares take in part of that weight.", "The remaining notes are on the crystal's structure and ground state.", "r²SCAN puts the magnetic metals Cr, Fe and Co too low in energy beside many of their compounds, so one that has been made can seem unstable, most of all where that element is among its competing phases.", "r²SCAN can give a metal moments that are too large, or that the real one lacks, and can choose the wrong order."], "values": {"filled_shells": {"Nb 4d": {"electrons_per_atom": 4.3, "centre_eV": -3.1, "lower_mark_eV": -5.1, "upper_mark_eV": -0.8}, "Fe 3d": {"electrons_per_atom": 6.6, "centre_eV": -2.77, "lower_mark_eV": -4.5, "upper_mark_eV": -0.6}, "Ni 3d": {"electrons_per_atom": 8.8, "centre_eV": -2.05, "lower_mark_eV": -3.8, "upper_mark_eV": -0.8}, "Ru 4d": {"electrons_per_atom": 7.4, "centre_eV": -2.8, "lower_mark_eV": -4.9, "upper_mark_eV": -0.8}}, "states_at_the_fermi_level_per_eV_per_atom": 0.5, "mean_states_per_eV_per_atom_in_ranges_from_the_fermi_level": {"−1.5 to 0 eV": 1.2, "−0.3 to 0 eV": 0.64, "0 to 0.3 eV": 0.45, "0 to 1.5 eV": 0.73}, "shares_at_the_fermi_level_percent": {"Fe 3d": 33, "Ru 4d": 21, "Ni 3d": 17, "Nb 4d": 17, "the rest": 12}, "states_at_the_fermi_level_per_eV_per_atom_of_its_element": {"Nb 4d": 0.34, "Fe 3d": 0.67, "Ni 3d": 0.34, "Ru 4d": 0.41}}, "structure": {"cell": {"a": 3.628, "b": 3.763, "c": 3.912}, "sites": [["Nb", "1a", 0, 0, 0], ["Fe", "1g", 0, 0.5, 0.5], ["Ni", "1d", 0.5, 0, 0.5], ["Ru", "1f", 0.5, 0.5, 0]], "relaxed_in": "r²SCAN", "starting_structure": "a calculated one from the Alexandria database"}, "ground_state": {"method": "r²SCAN", "program": "our DFT code", "energy_above_hull_meV_per_atom": 70, "magnetic_order": "ferromagnetic"}, "notes_on_the_results": {"notes": ["Within 1.5 eV of the Fermi level the density of states, per eV and atom and averaged over about 0.1 eV, is highest (1.86) at the lower end of that range. Within 1.5 eV of the Fermi level it is lowest (0.40) at +0.40 eV."]}, "run_times": {"this_property": ["Our DFT code, r²SCAN single point with density of states (4 atoms, 900 k-points, 5,508-point k-mesh for the density of states, spin-polarised): 43 s on 16 vCPUs (AMD EPYC)."]}}